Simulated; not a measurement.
{"formula": "Mg4ZrN4", "space_group": "P-1", "property": "Seebeck coefficient against doping and temperature", "of": {"carriers": "holes"}, "method": {"name": "Boltzmann equation at a constant relaxation time, on r²SCAN's bands with spin–orbit coupling", "program": "The DFT code and BoltzTraP2 26.3.1", "known_error": "In our only tests with gaps over 1 eV in r²SCAN, on three oxides and TiCoSb, whose gaps reach 2.2 eV, it fell short of all 14 measured coefficients, typically by a third."}, "notes": ["BoltzTraP2 interpolated the bands from 321 k-points that symmetry leaves distinct, and misses further points near the edges by about 1 meV.", "Each mass is that of one parabolic band with as many holes and the same conductivity or Seebeck coefficient.", "The values without an axis are for grains of all orientations side by side. In so low a symmetry the axes are the conductivity's principal ones, which are found anew at each doping and temperature.", "While one sign of carrier conducts, the coefficient depends on how the relaxation time changes with energy, and not on its length. The second set of values has scattering in proportion to the density of states, which in doped crystals missed measurements by more, nearly always falling short, and sometimes had the wrong sign.", "Doping only moves the Fermi level in the static crystal's bands, which is crude at 10²¹ per cm³. Phonon drag and polarons are left out, and whether the crystal can be so doped or so heated isn't calculated.", "The remaining notes are on the crystal's structure and ground state.", "The gap in r²SCAN is typically 20 to 30% too narrow, by our tests."], "caution": "Some of these results are doubtful; see the notes after them.", "values": {"net_doping_per_cm3": [1e+18, 1e+19, 1e+20, 1e+21], "seebeck_coefficient_microvolt_per_K": {"300 K": [672, 474, 280, 111], "600 K": [752, 553, 356, 163], "900 K": [793, 595, 397, 201]}, "seebeck_coefficient_with_scattering_by_density_of_states_microvolt_per_K": {"300 K": [606, 408, 213, 50], "600 K": [698, 500, 303, 119], "900 K": [749, 552, 354, 163]}, "seebeck_coefficient_by_axis_microvolt_per_K": {"best conducting": {"300 K": [654, 456, 260, 92], "600 K": [736, 538, 340, 157], "900 K": [787, 588, 391, 200]}, "second": {"300 K": [680, 482, 288, 118], "600 K": [756, 557, 359, 158], "900 K": [788, 590, 391, 191]}, "third": {"300 K": [718, 520, 325, 141], "600 K": [779, 581, 382, 182], "900 K": [814, 616, 418, 220]}}, "conductivity_over_relaxation_time_1e18_per_ohm_m_s": {"300 K": [0.0095, 0.095, 0.92, 7.2], "600 K": [0.0062, 0.062, 0.6, 5.2], "900 K": [0.0045, 0.045, 0.44, 4.0]}, "conductivity_over_relaxation_time_by_axis_1e18_per_ohm_m_s": {"best conducting": {"300 K": [0.014, 0.14, 1.4, 9.3], "600 K": [0.0081, 0.081, 0.79, 6.5], "900 K": [0.0056, 0.056, 0.55, 4.9]}, "second": {"300 K": [0.0099, 0.099, 0.97, 8.1], "600 K": [0.0068, 0.068, 0.67, 5.8], "900 K": [0.005, 0.05, 0.49, 4.3]}, "third": {"300 K": [0.0041, 0.041, 0.41, 4.2], "600 K": [0.0036, 0.036, 0.36, 3.3], "900 K": [0.0029, 0.029, 0.29, 2.7]}}, "fermi_level_below_the_valence_band_top_eV": {"300 K": [-0.14, -0.08, -0.02, 0.06], "600 K": [-0.35, -0.23, -0.11, 0.03], "900 K": [-0.57, -0.4, -0.22, -0.02]}, "conductivity_mass_in_electron_masses": {"300 K": [3.0, 3.0, 3.1, 3.9], "600 K": [4.6, 4.6, 4.7, 5.4], "900 K": [6.3, 6.3, 6.4, 7.1]}, "seebeck_mass_in_electron_masses": {"300 K": [4.0, 4.0, 4.0, 4.1], "600 K": [3.7, 3.7, 3.7, 3.4], "900 K": [3.4, 3.4, 3.4, 3.2]}, "highest_power_factor_over_relaxation_time_1e10_W_per_m_K2_s": {"300 K": 10, "600 K": 14, "900 K": 16}, "doping_at_that_power_factor_per_cm3": {"300 K": 5e+20, "600 K": 7e+20, "900 K": 1e+21}, "seebeck_coefficient_at_that_power_factor_microvolt_per_K": {"300 K": 159, "600 K": 188, "900 K": 201}, "gap_of_these_bands_eV": 1.86}, "structure": {"cell": {"a": 5.596, "b": 5.639, "c": 8.385, "alpha": 70.53, "beta": 81.18, "gamma": 67.37}, "sites": [["Mg", "2i", 0.2175, 0.3341, 0.2824], ["Mg", "2i", 0.2402, 0.5535, 0.9287], ["Mg", "2i", 0.2445, 0.9963, 0.0808], ["Mg", "2i", 0.2572, 0.7359, 0.5003], ["Zr", "2i", 0.2306, 0.1092, 0.7172], ["N", "2i", 0.0056, 0.0846, 0.3043], ["N", "2i", 0.0219, 0.3168, 0.8826], ["N", "2i", 0.3465, 0.3388, 0.4947], ["N", "2i", 0.4952, 0.8009, 0.8993]], "relaxed_in": "r²SCAN", "starting_structure": "a calculated one from the Materials Project"}, "ground_state": {"method": "r²SCAN", "program": "dft", "energy_above_hull_meV_per_atom": 115, "magnetic_order": "none"}, "notes_on_the_results": {"notes": ["The bands have a gap of 1.86 eV, against a gap of 1.86 eV without spin–orbit coupling.", "Within 0.3 eV of their top, the valence bands have maxima at the zone-boundary point k = (0.5, 0, 0.5) (one valley), at a point near k = (−0.32, 0.07, 0.42) (2 valleys, 0.26 eV lower), at a point near k = (0.01, 0.06, −0.17) (2 valleys, 0.28 eV lower), at the zone-boundary point k = (0, 0.5, 0.5) (one valley, 0.28 eV lower) and further off at other points. Here k is in the reciprocal axes of the conventional cell. Valleys with a barrier of under 15 meV between them count as one.", "The highest power factor is sought among the dopings of 10¹⁷ to 10²¹ per cm³ that give the coefficient the carriers' own sign, and leave the Fermi level within 0.5 eV of the gap. At 900 K it is still rising at one of those limits."]}, "run_times": {"this_property": ["r²SCAN+SOC single point with band energies, 3 runs (18 atoms, 48 k-points): from 24 s (bands at 71 k-points) to 46 s (bands at 191 k-points) on 16 vCPUs (AMD EPYC), summing to 1.7 min.", "BoltzTraP2, band interpolation and Boltzmann transport (18 atoms, 11 bands, 321 irreducible k-points): 7 s on 4 vCPUs (Intel Xeon).", "BoltzTraP2, band interpolation and search for valleys (18 atoms, 11 bands, 321 irreducible k-points): 4 s on 4 vCPUs (Intel Xeon).", "Together these used 28 vCPU-minutes."]}}